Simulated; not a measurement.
{"formula": "SrClF", "space_group": "P4/nmm", "property": "point defect", "of": {"defect": "Li on Sr's site"}, "method": {"name": "r²SCAN supercell at one k-point, searched from several starting structures in PBEsol, corrected for its size, and set against HSE06's band edges", "program": "VASP 6.6.1, with our DFT code for the band edges and the permittivity, and pydefect 0.10.1 for the correction", "known_error": "Twenty-four acceptors' levels were 0.26 eV from measured ones on average, and mostly too deep; formation energies were 0.5 eV off for Schottky and Frenkel pairs, nearly all in halides, and a like calculation of neutral oxygen vacancies was 0.8 eV off."}, "notes": ["This Li has no valence electron left to give once the defect's charge is −1, so at +1 the further holes are on the host's atoms. Only the nearest neighbours are listed, so longer bonds may be left out.", "The remaining notes are on the crystal's structure and ground state.", "The gap of a halide in r²SCAN is typically 25 to 35% too narrow, by our tests."], "caution": "Some of these results are doubtful; see the notes after them.", "structure": {"origin_choice": 2, "cell": {"a": 4.124, "c": 6.98}, "sites": [["Sr", "2c", 0.25, 0.25, 0.2002], ["Cl", "2c", 0.25, 0.25, 0.6453], ["F", "2a", 0.75, 0.25, 0]], "relaxed_in": "r²SCAN", "starting_structure": "a measured one from the Crystallography Open Database"}, "values": {"stable_charges": null, "transition_levels": null, "formation_energy_with_fermi_level_at_valence_band_top_eV": null, "formation_energy_with_fermi_level_in_mid_gap_eV": null}, "ground_state": {"method": "r²SCAN", "program": "our DFT code", "energy_above_hull_meV_per_atom": 0, "magnetic_order": "none"}, "notes_on_the_results": {"notes": ["Charges from +3 to −1 were calculated, in a supercell of 48 atoms whose images lie 10.8 Å apart. There, at one mean-value k-point, away from Γ, VASP relaxed 15 defect structures with PBEsol, and then, with r²SCAN, the best at each charge that the defect held. A relaxation stops, often at its first step in the second functional, once it is predicted to gain under 4 meV more in the first or 8 meV in the second, and that gain is counted. One that runs out of steps may have up to 50 meV left. The size correction (after Kumagai and Oba) uses a static permittivity of 8.1.", "The band edges are HSE06's, by our DFT code, 7.4 eV apart. Aligned by the mean electrostatic potential, HSE06's valence-band top lies 0.60 eV below r²SCAN's, and its conduction-band bottom 0.26 eV above r²SCAN's, whose gap is 6.51 eV with the supercell's settings. Unless it is said below, a deep level stays put while those edges move, so its depth changes by that edge's shift.", "The defect's levels aren't settled, since at a charge of +3 the whole cell rearranged. Started from the same rearrangement, the perfect supercell gains nothing that matters in PBEsol, so the rearrangement is the defect's own, and reaches too far for this cell.", "The study goes on without counting those runs of the defect, so none of the numbers below is settled. That leaves no calculated state at a charge of +3, though one there may be stable. It may lie far lower, so any formation energy below may be far too high, and any charge beyond those that were calculated is a guess. As the Fermi level rises through the gap, the defect's charge goes from +2 to +1, then −1. (+2/+1) lies 0.49 eV above the valence-band top and 6.87 eV below the conduction-band bottom. (+1/−1) lies 1.07 eV above the valence-band top and 6.29 eV below the conduction-band bottom. It takes more than one electron at once, but there the charge 0 lies 0.04 eV higher, so near that a negative U isn't shown. A missing state could only deepen the acceptor level.", "At a charge of −1, it has 4 F at 2.02 Å and 1 Cl at 2.81 Å, where Sr had 4 F at 2.49 Å and 5 Cl at 3.11 Å (of which 5 Cl are now 3.72 to 4.31 Å away), and lies 1.1 Å off the site. At a charge of +1, it has 4 F at 1.92 to 2.10 Å and 2 Cl at 2.61 to 2.67 Å, where Sr had 4 F at 2.49 Å and 5 Cl at 3.11 Å (of which 4 Cl are now 3.65 to 4.11 Å away), and lies 1.2 Å off the site, and one Cl atom has moved 1.7 Å towards the defect's site, and two Cl have formed a bond of 2.00 Å. At a charge of +2, with one unpaired electron and 89% of the atoms' spin on two Cl, it has 4 F at 1.90 to 2.10 Å and 2 Cl at 2.51 to 2.63 Å, where Sr had 4 F at 2.49 Å and 5 Cl at 3.11 Å (of which 4 Cl are now 3.63 to 4.39 Å away), and lies 1.2 Å off the site, and one Cl atom has moved 2.1 Å towards the defect's site, and two Cl have formed a bond of 2.04 Å.", "Formation energy, not settled: 0.16 eV with the Fermi level in mid-gap (1.21 eV at the valence-band top and −3.52 eV at the conduction-band bottom), under the conditions of growth that favour the defect most, with chemical potentials, counted from the elements at 0 K, of −2.94 eV for Li and −6.23 eV for Sr, in equilibrium with Cl₂ gas at 1000 K and 1 bar and solid LiF from the Materials Project. Where the energy is below zero, the defect would form until it had moved the Fermi level.", "At a charge of 0 the defect can capture an electron from the conduction-band bottom, which frees 6.33 eV. Its luminescence isn't settled, since its levels aren't, so these numbers are only for information. The atoms then move, by 5.7 amu^½ Å in mass-weighted distance, and give 1.93 eV to phonons, so the emission peaks at 4.40 eV. Of that relaxation, 0.41 eV is the correction for the cell's size, mostly for the ions' polarisation beyond it. The motion and its forces are only those within the cell. By the forces that set off that motion, the phonons' mean energy is 29 meV, and so the Huang–Rhys factor is 67. That makes the band 0.56 eV wide at half its height in the cold, and 0.78 eV at 300 K. The two states' parabolas cross 2.5 eV up, which is the classical barrier to capture without light. Any error in HSE06's gap passes into these energies. This capture is at the level (0/−1), 1.03 eV above the valence-band top and 6.33 eV below the conduction-band bottom. That isn't among the levels above, since the state at a charge of 0 misses being stable by 0.04 eV where it comes nearest. In that state, with one unpaired electron and 95% of the atoms' spin on two Cl, it has 4 F at 2.03 Å and 2 Cl at 2.86 to 3.23 Å, where Sr had 4 F at 2.49 Å and 5 Cl at 3.11 Å (of which 4 Cl are now 3.70 to 4.04 Å away), and lies 1.1 Å off the site.", "At a charge of +3 at least one starting structure didn't settle, or rearranged the whole cell, and is left out.", "These further numbers aren't settled. A state at a charge of +3 isn't counted, since the whole cell rearranged. If it is counted, then by r²SCAN's own states, at +3, +2, +1, 0 and −1, (+3/+2) lies 0.48 eV above the valence-band top."]}, "run_times": {"this_property": ["Our DFT code, r²SCAN single point (6 atoms, 72 k-points): 8 s on 4 vCPUs (Intel Xeon).", "Our DFT code, HSE06 single point (6 atoms, 75 k-points): 8 s on 16 vCPUs (Intel Xeon).", "Our DFT code, r²SCAN single point with band energies (6 atoms, 245 k-points, bands at 4 k-points): 9 s on 4 vCPUs (Intel Xeon).", "Our DFT code, r²SCAN DFPT Γ-point phonons, permittivity and Born charges with their ground state (6 atoms, 72 k-points, further k-points of its own for the field's response): 15 s on 4 vCPUs (AMD EPYC).", "pydefect, finite-size charge corrections, 18 runs: 2 to 3 s each on 4 vCPUs (AMD EPYC), summing to 42 s.", "Its runs, timed or not, include those on the perfect crystal, and any on an element, but not those behind its hull of competing phases."]}}